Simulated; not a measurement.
{"formula": "SrNi6Ge4", "space_group": "P-6m2", "property": "electric field gradients and quadrupole couplings", "method": {"name": "r²SCAN", "program": "our DFT code", "known_error": "In our tests on 74 crystals, 83 quadrupole couplings of various elements lay typically 10% from the measured ones, and within 25% four times in five, though small ones can be far off."}, "notes": ["The gradients are for atoms at rest. Vzz is the tensor's principal value of largest size. A coupling is the size of eQVzz/h, for the isotope's tabulated quadrupole moment Q (Stone, IAEA, INDC(NDS)-0833, 2021). A site's number counts its element's sites in the structure's order."], "caution": "Some of these results are doubtful; see the notes after them.", "structure": {"cell": {"a": 6.803, "c": 3.821}, "sites": [["Sr", "1a", 0, 0, 0], ["Ni", "3j", 0.5372, 0.4628, 0], ["Ni", "3k", 0.209, 0.791, 0.5], ["Ge", "1c", "1/3", "2/3", 0], ["Ge", "3k", 0.8041, 0.1959, 0.5]], "relaxed_in": "r²SCAN", "starting_structure": "a calculated one from the Alexandria database"}, "values": {"sites": {"Sr": {"Vzz_1e21_V_per_m2": -1.72, "asymmetry": 0.0, "isotope": "87Sr", "quadrupole_coupling_size_MHz": 12.7, "highest_NQR_line_MHz": 2.11}, "Ni1": {"Vzz_1e21_V_per_m2": -1.18, "asymmetry": 0.38, "isotope": "61Ni", "quadrupole_coupling_size_MHz": 4.61, "highest_NQR_line_MHz": 2.36}, "Ni2": {"Vzz_1e21_V_per_m2": -2.69, "asymmetry": 0.21, "isotope": "61Ni", "quadrupole_coupling_size_MHz": 10.6, "highest_NQR_line_MHz": 5.32}, "Ge1": {"Vzz_1e21_V_per_m2": -3.59, "asymmetry": 0.0, "Vzz_axis": "along c", "isotope": "73Ge", "quadrupole_coupling_size_MHz": 17.0, "highest_NQR_line_MHz": 2.84}, "Ge2": {"Vzz_1e21_V_per_m2": 8.01, "asymmetry": 0.33, "Vzz_axis": "at right angles to c", "isotope": "73Ge", "quadrupole_coupling_size_MHz": 37.9, "highest_NQR_line_MHz": 6.27}}}, "ground_state": {"method": "r²SCAN", "program": "our DFT code", "energy_above_hull_meV_per_atom": 57, "magnetic_order": "none"}, "notes_on_the_results": {"notes": ["By Löwdin's projections, Ge1's p orbital along the axis of Vzz holds 1.13 electrons, and the two across it 1.07 each on average; Ge2's p orbital along the axis of Vzz holds 0.89 electrons, and the two across it 1.07 each on average. These counts move charge from anions to cations, so they compare only between sites with like neighbours, and to about 0.03 electron. In our tests an imbalance of under 0.2 electron followed the gradient poorly.", "The gradient at Ni1 and Ni2 is less sure than the known error says. In our repeats of gradients over 0.3 × 10²¹ V/m² that passed our other checks, our DFT code's and VASP's sizes differed by over a quarter at 17 of 48 sites of Ni and 12 of 44 of Ir, against 4% of all others.", "At Sr, Ni1 and Ni2, a coarser mesh of k-points may change the gradient by up to a quarter, or by 0.04 × 10²¹ V/m² where it is small."]}, "run_times": {"this_property": ["Our DFT code, r²SCAN single point with electric field gradients (11 atoms, 1,700 k-points): 21 s on 16 vCPUs (AMD EPYC).", "Our DFT code, r²SCAN single point with electric field gradients (11 atoms, 832 k-points): 47 s on 4 vCPUs (AMD EPYC).", "Our DFT code, r²SCAN single point (11 atoms, 832 k-points): 49 s on 4 vCPUs (AMD EPYC).", "Together these used 12 vCPU-minutes."]}}